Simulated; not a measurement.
{"formula": "FrPt2S3", "space_group": "R-3m", "property": "refractive index and optical absorption", "method": {"name": "r²SCAN+rVV10 by independent particles, moved to HSE06's gap, without excitons, local fields, phonons or spin–orbit coupling", "program": "dft", "known_error": "In our tests on 54 crystals with direct gaps over 1.2 eV, it missed the refractive index measured below the gap by 3% on average, while Abbe numbers were about a quarter too high, and absorption near the edge was often only half the measured."}, "notes": ["If p, d or f levels of Pt form a band edge, spin–orbit coupling mixes them, which can brighten a weak or forbidden transition, though not one that parity forbids.", "The onsets share the error of HSE06's gap. In our tests on nine compounds of Pd, Pt or Ir without moments, none an oxide, fluoride or chloride, HSE06 missed the measured gap by 0.3 eV on average, either way.", "Coordinates of k are in the reciprocal axes of the conventional cell.", "The remaining notes are on the crystal's structure and ground state.", "Nearly all the compounds of Fr from which the hull is built are copies of like elements' compounds, so a missing competing phase is likelier than usual.", "The gap in r²SCAN+rVV10 is typically 20 to 30% too narrow, by our tests.", "With spin–orbit coupling a gap in r²SCAN+rVV10 is usually too narrow, so it needn't be nearer the real one than the gap without."], "caution": "Some of these results are doubtful; see the notes after them.", "structure": {"cell": {"a": 7.076, "c": 21.473}, "sites": [["Fr", "6c", 0, 0, 0.195], ["Pt", "3a", 0, 0, 0], ["Pt", "9e", 0.5, 0, 0], ["S", "18h", 0.1627, 0.8373, 0.6118]], "relaxed_in": "r²SCAN+rVV10", "starting_structure": "a guess, made by putting other elements into another crystal's structure, with its cell estimated from like compounds, by learned potentials and a fit to DFT's volumes"}, "values": {"refractive_index_at_long_wavelengths": 2.69, "electronic_permittivity": 7.24, "refractive_index_at_589_nm": 3.1, "refractive_index_at_589_nm_by_polarisation": {"across c": 3.34, "along c": 2.56}, "birefringence_at_long_wavelengths": 0.52, "birefringence_at_589_nm": 0.78, "abbe_number": null, "onset_of_direct_absorption_at_1_per_μm_eV": 2.24, "onset_above_band_gap_eV": 0.04, "onset_of_direct_absorption_at_10_per_μm_eV": 2.52, "direct_absorption_at_589_nm_per_μm": 0, "efficiency_of_an_ideal_solar_cell_0.5_μm_thick_by_direct_absorption_percent": 17.2}, "ground_state": {"method": "r²SCAN+rVV10", "program": "dft", "energy_above_hull_meV_per_atom": 0, "magnetic_order": "none"}, "notes_on_the_results": {"notes": ["Every transition is moved up by 0.75 eV, which makes the least direct gap 2.21 eV, as in HSE06. That is also its band gap, to within 0.02 eV.", "The transition across r²SCAN+rVV10's least direct gap, at the zone-boundary point k = (0, 0.5, 1), is weak: its Kane energy 2|p|²/m is 0.22 eV, as a mean over polarisations (0.10 across c and 0.47 along c). The first transition at that point whose mean Kane energy is 1 eV or more lies 0.30 eV higher.", "The polarisations' onsets lie close together: their spread, from where one reaches 1 per μm to where all do, is 0.06 eV.", "Up to 9 eV, the mean ε₂, smoothed by 0.1 eV, has 5 peaks, of which the lowest in energy and the most prominent are 4.8 at 2.7 eV, 9.2 at 3.4 eV, 6.4 at 7.3 eV and 6.1 at 8.0 eV.", "The mean index rises by 0.5754 from 656 to 486 nm, for an Abbe number of 3.7, which doesn't count, since the crystal absorbs at or near those wavelengths.", "Sunlight (AM1.5G) offers 10.7 mA/cm² above the band gap of 2.20 eV, of which a film 500 nm thick on a mirror, with no reflection at its front, absorbs 9.9. With only the radiative loss of a perfect absorber with that gap, a film's efficiency would be 17.2%.", "Spin–orbit coupling, which is left out, narrows the least direct gap by 0.12 eV, and may move the onsets by as much. The absorption at 589 nm could then be much stronger."]}, "run_times": {"this_property": ["HSE06 single point with band energies (12 atoms, 4×4×4 k-mesh, bands at 1 k-point): 22 s on 32 vCPUs (Intel Xeon).", "r²SCAN+rVV10 single point with independent-particle optics, 2 runs (12 atoms, 4×4×4 k-mesh): 40 s (1 k-point for the optics, 39 empty bands) and 14 min (77 empty bands, k·p interpolation between the k-points) on 4 vCPUs (Intel Xeon).", "Together these used 70 vCPU-minutes."]}}